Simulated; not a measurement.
{"formula": "Sc3Ir2Ga4", "space_group": "C2/m", "property": "optical response and colour of a metal", "method": {"name": "r²SCAN", "program": "dft", "known_error": "In our tests on 21 metals, its reflectance near 633 nm missed the measured one by 4 percentage points in the median, but by 19 to 28 in copper, TiN and AuAl₂, and in an earlier test by 38 in VN."}, "notes": ["The spectrum is that of independent particles, without local fields or spin–orbit coupling. The free electrons' damping isn't calculated, but taken as 0.1 eV. The transitions between bands are smeared by 0.1 eV, and their lifetimes, which would smooth peaks and dips, are left out.", "A reflectance is a flat surface's at normal incidence, and the colour is that of its mirror reflection in daylight. They and ε are means over polarisations. The film is free-standing and has that mean ε, and the sunlight is AM1.5G. The sphere is far smaller than the wavelength, and a value for a range is a mean over photon energy.", "The lowest plasmon is taken as the first energy at which ε₁ rises through zero with an ε₂ under 2, or under 5 if that zero is sharp. The strongest peak of energy loss can lie far higher. Over 8 eV ε₁ often grazes zero, so the plasmon can be many eV wide, and another zero could have counted. Its energy hasn't been tested against measurement."], "structure": {"cell": {"a": 9.893, "b": 4.4, "c": 8.056, "beta": 119.12}, "sites": [["Sc", "2a", 0, 0, 0], ["Sc", "4i", 0.3325, 0, 0.339], ["Ir", "4i", 0.3944, 0, 0.7264], ["Ga", "4i", 0.0797, 0, 0.4087], ["Ga", "4i", 0.3132, 0, 0.9771]], "relaxed_in": "r²SCAN", "starting_structure": "a calculated one from the Alexandria database"}, "values": {"unscreened_plasma_energy_of_free_electrons_eV": 3.78, "least_unscreened_plasma_energy_over_polarisations_eV": 3.4, "polarisation_of_plasmon_and_onset": "in the direction in which the crystal conducts best", "lowest_plasmon_eV": 16.68, "interband_onset_eV": null, "reflectance_percent": {"450 nm": 47, "550 nm": 48, "633 nm": 53, "650 nm": 54}, "permittivity_at_633_nm": {"ε1": 0.8, "ε2": 21}, "interband_ε2": {"0.5 eV": 55, "0.75 eV": 30, "1 eV": 18, "1.25 eV": 16, "1.5 eV": 19, "2 eV": 19, "3 eV": 14, "5 eV": 11}, "colour_CIELAB": {"L*": 75, "a*": 2, "b*": 2, "C*": 2}, "sunlight_absorbed_by_an_opaque_piece_percent": 47, "daylight_through_a_10_nm_film_percent": 26, "width_of_hyperbolic_range_eV": 0.0, "absorption_of_a_small_sphere_in_water_um2_per_um3": {"400 to 700 nm": 14, "700 to 1350 nm": 6.0}, "mean_interband_ε2_from_800_to_2500_nm": 24}, "ground_state": {"method": "r²SCAN", "program": "dft", "energy_above_hull_meV_per_atom": 33, "magnetic_order": "none"}, "notes_on_the_results": {"notes": ["The free electrons' plasma energy is 3.78 eV (4.2 along b, 3.7 nearly perpendicular to the ab plane and 3.4 at 4° from a). The plasmon is given for light polarised in the direction in which the crystal conducts best. That polarisation's ε₁ first rises through zero at 1.09 eV, but with an ε₂ of 17 that is too damped to count as a plasmon. The lowest zero that is sharp, or has little loss, is the plasmon at 16.68 eV.", "Up to 8 eV, the mean ε₂ of the transitions between bands has a local peak of 25 at 1.7 eV. For light polarised in the direction in which the crystal conducts best, the ε₂ of the transitions between bands is already over 1 at 0.3 eV, the lowest energy that is looked at, so no onset is given. A clear window, in which it stays under 1 just above the plasmon, is looked for only where the plasmon lies under 5 eV.", "At 633 nm, by axis, ε is −3.1 + 27i at 46° from a, 1.7 + 18i along b and 3.8 + 17i at 17° from c. Depending on the polarisation, the reflectance runs from 48 to 61%, a contrast of 13 points.", "The absorption of a small sphere of it in water has no strong, clear peak between 0.5 and 5 eV, but rises to 50 μm² per μm³ by 5 eV. The sphere's plasmon needs ε₁ near −3.5 and a small ε₂.", "From 1.86 eV to 3.50 eV, ε₁ is negative for one polarisation and positive for another, and that is the widest of several such stretches. But to count as hyperbolic it has to be larger in size than ε₂ in both, and no such range is 0.05 eV wide. Within that stretch it comes nearest at 2.60 eV, where ε is −6.9 + 17i at 59° from a and 7.3 + 13i at 30° from c."]}, "run_times": {"this_property": ["r²SCAN single point with independent-particle optics (9 atoms, 400 k-points, 200-point k-mesh for the optics, 132 bands, k·p interpolation between the k-points): 2.0 min on 4 vCPUs (AMD EPYC)."]}}